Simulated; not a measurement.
{"defect": "interstitial B", "place": "1.2 Å into the amorphous InGaZn₄O₇ from interface 1, amorphous InGaZn₄O₇ under amorphous Al₂O₃", "stack": "amorphous Al₂O₃ on amorphous InGaZn₄O₇", "series": ["an interstitial at one place by the interface (at atom O255) in a stack of amorphous Al₂O₃ on amorphous InGaZn₄O₇, by its element"], "model": "The clean cell has 273 atoms and is 11.0 × 11.0 Å in the plane. It repeats 14 Å of amorphous InGaZn₄O₇ and 11 Å of amorphous Al₂O₃, with no vacuum. The periodic stack has 14 Å of amorphous InGaZn₄O₇ and 11 Å of amorphous Al₂O₃, with two abrupt interfaces and no hydrogen. Both glasses were melted and quenched together, with walls to keep their cations from mixing, on the learned potential NEP89, and then annealed on the learned potential PET-MAD, while a restraint kept the layers from polarising along the normal. This one was chosen from 10 that r²SCAN relaxed, by their energies, gaps, built-in fields and odd coordinations. r²SCAN aged it by keeping whichever of 490 local disturbances lowered it, and relaxed its atoms and its period at a fixed area. The disorder of so small a cell leaves a built-in field of about 0.6 V/nm in the amorphous Al₂O₃, in r²SCAN. It is one model of many possible local structures.", "method": "Plane-wave PAW DFT in our DFT code, with waves that fade out about a cutoff of 510 eV and end at 561, the one k-point (¼, ¼, ¼) and 0.01 eV of Gaussian smearing. The meta-GGA r²SCAN and the screened hybrid HSE06 each relaxed all the atoms, at a fixed lattice. The learned potential PET-MAD, which knows no charge, relaxed 76 starts near this site and proposed 32 forms. Rough neutral single points, and then the relaxed states' orbitals, suggested which charges could be stable with the Fermi level between about -0.1 and 4.1 eV on HSE06's scale below. No charge past ±4 was tried, nor past ±2 in a cell that differs from the clean one only by an O atom or an added H. r²SCAN relaxed the likeliest forms, and some that were built by rule, with the charge +3, +2, +1 or 0. In each charge that it held, it also relaxed any new form among the lowest two that another learned potential found from those forms and 32 or more distortions. That search had two rounds, whose starts and forms are counted together, repeats included. The second had more and other distortions, and handed up to twice as many forms to r²SCAN. HSE06 relaxed the lowest of them and further starts, with the charge +3, +2 or +1. Each charge's lowest state was then solved again, in every functional, with a free spin and a search for lower electronic states. A charge counts only if it stays at the defect. Its periodic images are removed by this study's own solution of Komsa and Pasquarello's model, with a Gaussian charge and a fitted dipole between layers of calculated permittivity, lined up at the far atoms. As a check, HSE06 relaxed each state again in a cell of twice the area, without that search. A layer's band edges are calculated apart, in the same functional on a k-mesh, and lined up by the potential at its inner atoms. They are the bulk material's, and lack a thin layer's confinement, though a monolayer's are those of the lone sheet. A crystal's have r²SCAN's shift from spin–orbit coupling, which nothing else has, and a glass's lie in the tails of its bands. No energy has vibrations or temperature.", "known_errors": "Against 10 measured levels of dangling bonds at Si and SiC under SiO₂, HSE06 was 0.58 eV off on average (28% of the gap). That failed our check, as it did no better between like cases than predicting no change. On Si its +1/0 levels were on average 0.31 eV too low (28%), and its 0/−1 levels 0.13 eV too high (12%). On SiC those of a C adatom over a second-layer C, which may not be the measured centre, were 2.01 eV too high (62%). Against 46 measured levels of main-group defects in bulk crystals, placed in the middle of such stacks' channels, HSE06 gave a value for 43, and was 0.13 eV off on average (7% of the gap). That missed our marks, but beat predicting no change between like cases. Against 24 measured levels of transition metals placed likewise, HSE06 was 0.18 eV off on average (13% of the gap). That passed our check. Against 9 measured levels in insulators, which are less surely assigned, HSE06 gave a value for 7, and was 0.54 eV off on average (8% of the insulator's calculated gap), mostly too low. That missed our marks, but beat predicting no change between like cases. Against 36 measured valence offsets at insulators, HSE06 was 0.73 eV off on average (36% of their size), mostly too low. That missed our marks, but beat predicting no change between like cases. HSE06's isotropic hyperfine couplings were a median of 22% from 9 measured ones. That missed our marks, but beat predicting no change between like cases. A 4×4 k-mesh moved r²SCAN's formation energies of seven defects by up to 0.03 eV (about 1%) in a stack on Si that is 12 Å wide, and a Si vacancy's by 0.18 eV (about 5%) in one of 11 Å. The search for forms had one round unless the method says two, and it can miss a lower one, above all in a glass. After one round, a harder search put some charge over 0.1 eV lower in r²SCAN in 18 of 70 random defects, by 0.55 eV on average (19% of those formation energies) and up to 1.3. After two, a third round did so in 8 of 50 others, by 0.47 eV on average (23% of those formation energies) and up to 1.0. A state with fewer than two unpaired electrons had our DFT code's light search for lower electronic states, and its standard one lowered none of 180 such states. In 139 defects, VASP's r²SCAN levels on the same structures differed by 0.02 eV on average (0.8% of the first layer's HSE06 gap).", "notes": ["In HSE06 these atoms have left their sites in the clean stack, by up to 2.0 Å: in charge +1, Zn61. The energies and levels of such a charge include that rearrangement.", "A cell of twice the area moves HSE06's energy of charge +3 by +0.70 eV, +2 by +0.39 eV and +1 by +0.17 eV, so the values aren't converged to better than that.", "In a cell of twice the area, charge +3 relaxed to other bonds, which is part of its change there.", "A level within about 1 eV of an edge of amorphous InGaZn₄O₇ may be that of a carrier which the glass traps by itself, beside the defect.", "In charge +3 it lies 1.2 Å into the amorphous Al₂O₃ from interface 1, amorphous InGaZn₄O₇ under amorphous Al₂O₃.", "In charge +2 it lies 1.3 Å into the amorphous Al₂O₃ from interface 1, amorphous InGaZn₄O₇ under amorphous Al₂O₃.", "In HSE06 the valence band of amorphous Al₂O₃ reaches into the gap of amorphous InGaZn₄O₇, to 0.18 eV, so a level or a Fermi level under that lies in that band.", "At a level outside the gap of amorphous InGaZn₄O₇, one of the two charges would in time give its carrier to those bands. It stays at the defect here, since this thin cell's gap is wider or its own atoms hold it."], "conventions": "Edges, levels and orbitals count from each functional's own valence edge of amorphous InGaZn₄O₇, where that layer comes nearest to the defect. A formation energy has the Fermi level there, and exchanges atoms with α-rhombohedral B. A solid element has its r²SCAN structure, a dense k-mesh, and no spin unless it's Cr, Mn, Fe, Co or Ni. Atoms keep their numbers in the clean stack. The near atoms' places count from the defect's centre, with z across the layers. Each is at its periodic image nearest that, so a bond may cross the cell's edge. An IAO charge is an atom's charge in our DFT code's intrinsic atomic orbitals. A distortion includes any shift of whole layers against each other, which so small a cell can exaggerate.", "band_edges_eV": {"HSE06": {"amorphous InGaZn₄O₇": {"valence": 0.0, "conduction": 2.47}, "amorphous Al₂O₃": {"valence": 0.18, "conduction": 5.62}}, "HISS": {"amorphous InGaZn₄O₇": {"valence": 0.0, "conduction": 3.4}, "amorphous Al₂O₃": {"valence": 0.1, "conduction": 6.61}}, "TASK": {"amorphous InGaZn₄O₇": {"valence": 0.0, "conduction": 2.25}, "amorphous Al₂O₃": {"valence": 0.05, "conduction": 6.17}}, "r²SCAN": {"amorphous InGaZn₄O₇": {"valence": 0.0, "conduction": 1.32}, "amorphous Al₂O₃": {"valence": 0.13, "conduction": 4.5}}}, "lowest held charges as the Fermi level rises through the gap of amorphous InGaZn₄O₇": {"HSE06": ["+3"], "HISS": ["+3"], "TASK": ["+3"], "r²SCAN": ["+3"]}, "charge_transition_levels": [{"charges": "+3/+2", "eV": {"HSE06": 4.9, "HISS": 5.64, "TASK": 3.84, "r²SCAN": 3.76}, "against amorphous InGaZn₄O₇": {"over the conduction edge": ["HSE06", "HISS", "TASK", "r²SCAN"]}, "in_HSE06": {"both_charges_can_be_the_lowest": false, "mass_weighted_distortion_angstrom_root_u": 10.5, "note": "The two charges differ in their bonds, so the distortion and any relaxation energy include that rebonding, which may have a barrier.", "from the edges of amorphous InGaZn₄O₇, eV": {"over_valence": 4.9, "under_conduction": -2.43}, "from the edges of amorphous Al₂O₃, eV": {"over_valence": 4.72, "under_conduction": 0.72}, "at the fixed atoms of charge +2": {"vertical_level_eV": 0.25, "relaxation_energy_eV": 4.66}, "eV in a cell of twice the area": 4.6}}, {"charges": "+3/+1", "eV": {"HSE06": 3.23, "HISS": 3.94, "TASK": 2.49, "r²SCAN": 2.28}, "against amorphous InGaZn₄O₇": {"over the conduction edge": ["HSE06", "HISS", "TASK", "r²SCAN"]}, "in_HSE06": {"both_charges_can_be_the_lowest": true, "mass_weighted_distortion_angstrom_root_u": 32.0, "note": "The two charges differ in their bonds, so the distortion and any relaxation energy include that rebonding, which may have a barrier.", "from the edges of amorphous InGaZn₄O₇, eV": {"over_valence": 3.23, "under_conduction": -0.76}, "from the edges of amorphous Al₂O₃, eV": {"over_valence": 3.05, "under_conduction": 2.39}, "eV in a cell of twice the area": 2.97}}, {"charges": "+2/+1", "eV": {"HSE06": 1.56, "HISS": 2.25, "TASK": 1.15, "r²SCAN": 0.8}, "against amorphous InGaZn₄O₇": {"in the gap": ["HSE06", "HISS", "TASK", "r²SCAN"]}, "in_HSE06": {"both_charges_can_be_the_lowest": false, "mass_weighted_distortion_angstrom_root_u": 29.6, "note": "The two charges differ in their bonds, so the distortion and any relaxation energy include that rebonding, which may have a barrier.", "from the edges of amorphous InGaZn₄O₇, eV": {"over_valence": 1.56, "under_conduction": 0.91}, "from the edges of amorphous Al₂O₃, eV": {"over_valence": 1.38, "under_conduction": 4.06}, "at the fixed atoms of charge +1": {"vertical_level_eV": 1.34, "relaxation_energy_eV": 0.22}, "eV in a cell of twice the area": 1.34}}], "U = E(q+1) + E(q−1) − 2E(q), in eV, by q": {"+2": {"HSE06": -3.34, "HISS": -3.4, "TASK": -2.68, "r²SCAN": -2.96}}, "charge_states": [{"charge": "+3", "formation_energy_eV": {"HSE06": -8.99, "HISS": -10.94, "r²SCAN": -6.16}, "in_HSE06": {"net_spin_moment_mu_B": 0, "atoms": [{"atom": "B274", "bonds_angstrom": {"O239": 1.352, "O70": 1.357, "O228": 1.398}, "bond_angles_degrees": [108.9, 120.0, 130.7], "iao_charge": 0.6}, {"atom": "Ga3", "bonds_angstrom": {"O102": 1.813, "O259": 1.828, "O88": 1.879, "O140": 1.885}, "bond_angles_degrees": [89.5, 93.1, 106.4, 115.3, 115.5, 131.9], "iao_charge": 0.97, "iao_charge_in_the_clean_stack": 0.97}, {"atom": "O77", "bonds_angstrom": {"Ga4": 1.84, "Ga9": 1.86, "Zn38": 2.08}, "bond_angles_degrees": [99.0, 108.8, 132.6], "iao_charge": -0.88, "iao_charge_in_the_clean_stack": -0.79}, {"atom": "Ga9", "bonds_angstrom": {"O247": 1.778, "O258": 1.824, "O77": 1.86, "O237": 1.904}, "bond_angles_degrees": [95.1, 101.2, 111.5, 115.4, 115.7, 118.7], "iao_charge": 1.06, "iao_charge_in_the_clean_stack": 1.06}, {"atom": "O104", "bonds_angstrom": {"Al186": 1.724, "Zn38": 1.838, "Zn24": 2.041}, "bond_angles_degrees": [96.3, 118.7, 134.9], "iao_charge": -1.12, "iao_charge_in_the_clean_stack": -1.06}, {"atom": "Zn24", "bonds_angstrom": {"O203": 1.907, "O247": 2.021, "O104": 2.041, "O273": 2.197, "O237": 2.224}, "iao_charge": 1.55, "iao_charge_in_the_clean_stack": 1.56}, {"atom": "O255", "bonds_angstrom": {"Al146": 1.79, "Al144": 1.841, "Zn34": 1.909}, "bond_angles_degrees": [102.2, 105.4, 148.3], "iao_charge": -1.06, "iao_charge_in_the_clean_stack": -1.07}, {"atom": "Zn34", "bonds_angstrom": {"O255": 1.909, "O203": 1.942, "O215": 2.107, "O143": 2.188}, "bond_angles_degrees": [92.3, 93.2, 102.7, 114.2, 115.3, 133.5], "iao_charge": 1.54, "iao_charge_in_the_clean_stack": 1.54}], "new_bonds_angstrom": {"Zn34–O143": 2.19, "Zn38–O77": 2.08, "Zn62–O258": 2.25, "O70–B274": 1.36, "O142–Al166": 1.79, "O228–B274": 1.4, "O239–B274": 1.35}, "broken_bonds_angstrom": {"Ga3–O77": 2.56, "Ga9–O104": 2.95, "Zn24–O255": 2.39, "Zn34–O222": 2.47, "Zn38–O269": 3.13, "Zn45–O142": 2.4, "Zn62–O239": 3.4, "Zn63–O142": 3.33, "O70–Al194": 3.0, "Al144–O228": 2.51, "Al166–O239": 3.03}, "largest_move_of_a_host_atom_angstrom": {"within 5 Å": 1.04, "beyond": 0.45}, "included_correction_for_periodic_images_eV": 0.47, "near_atoms_angstrom": {"Zn61": [0.21, 0.23, -0.01], "O245": [-1.42, 0.05, 0.98], "O123": [0.7, -1.47, -0.94], "O122": [0.47, 1.22, -1.65], "O239": [1.21, 0.49, 1.72], "Zn28": [1.32, -0.32, -2.49], "B274": [1.42, -0.61, 2.49], "Al163": [-1.5, 1.42, 2.08], "Al146": [-2.33, -1.47, 1.2], "O116": [-0.18, 2.57, 1.58], "Zn53": [-0.8, -2.45, -1.72], "Zn52": [2.22, -2.37, -0.19], "O78": [-2.57, -1.89, -0.76], "In22": [-1.42, 2.02, -2.24], "O91": [-1.91, 0.08, -2.87], "O228": [0.52, -1.48, 3.1], "O96": [-3.29, 1.21, -0.8], "O255": [-1.41, -2.98, 1.49], "Ga8": [-3.21, -0.38, -1.7], "O70": [2.68, -1.11, 2.63], "Zn34": [-0.06, -4.19, 0.9], "O215": [1.9, -3.6, 1.39], "O143": [-0.47, -4.37, -1.24], "O259": [2.44, -3.81, -1.51], "Al144": [-1.33, -3.17, 3.32], "O203": [-1.12, 5.24, 1.32], "Zn24": [-2.83, -4.9, 1.33], "O104": [-4.34, -3.56, 1.63], "Zn38": [5.11, -3.14, 0.74], "Ga4": [2.8, -5.28, 1.26], "Ga3": [4.17, -3.96, -2.08], "O273": [-2.69, -4.34, 3.45], "O102": [5.37, -2.93, -1.18], "O237": [-3.61, -5.11, -0.74], "O258": [5.31, 3.51, -0.71], "O247": [-4.25, 4.7, 1.61], "O77": [4.31, -5.0, 0.26], "Al186": [-4.38, -3.7, 3.34], "O88": [4.56, -3.14, -3.72], "Ga9": [-5.1, 5.04, 0.09], "O140": [4.32, 5.35, -2.89]}}, "change of HSE06's formation energy in a cell of twice the area, eV": 0.7, "higher_forms_without_the_electronic_search": {"r²SCAN": [{"eV_higher": 0.47, "net_spin_moment_mu_B": 0, "new_bonds_angstrom": {"Ga4–O114": 2.28, "Zn28–O91": 2.02, "Zn38–O77": 2.12, "Zn53–O255": 2.02, "Zn61–O81": 1.97, "Zn61–O219": 1.95, "Zn62–O258": 2.08, "O87–Al192": 2.04, "O101–Al186": 1.97, "O104–Al146": 1.87, "O122–B274": 1.4, "O123–B274": 1.44, "O245–B274": 1.33}, "broken_bonds_angstrom": {"Ga3–O77": 2.39, "Ga9–O104": 2.94, "Zn23–O122": 3.03, "Zn28–O219": 3.02, "Zn38–O269": 3.01, "Zn53–O119": 3.33, "Zn61–O123": 3.11, "Zn61–O245": 3.77, "Zn62–O81": 2.78, "Zn64–O219": 2.85, "O101–Al149": 2.79, "Al146–O245": 2.97}}, {"eV_higher": 0.56, "net_spin_moment_mu_B": 0, "new_bonds_angstrom": {"Ga4–O114": 2.22, "Zn38–O77": 2.18, "O87–Al192": 1.97, "O101–Al186": 1.88, "O104–Al146": 1.95, "O123–B274": 1.43, "Al179–O230": 2.01, "O228–B274": 1.53, "O245–B274": 1.47, "O255–B274": 1.54}, "broken_bonds_angstrom": {"Ga3–O77": 2.5, "Ga9–O104": 3.01, "Zn24–O255": 2.77, "Zn28–O123": 3.54, "Zn38–O269": 2.74, "Zn53–O123": 3.25, "Zn61–O245": 2.8, "O101–Al149": 2.79, "Al181–O230": 3.0}}, {"eV_higher": 0.61, "net_spin_moment_mu_B": 0, "new_bonds_angstrom": {"Zn34–O143": 2.05, "Zn38–O77": 2.0, "O101–B274": 1.51, "O104–Al146": 1.82, "O228–B274": 1.49, "O245–B274": 1.45, "O255–B274": 1.5}, "broken_bonds_angstrom": {"Ga3–O77": 2.69, "Ga9–O104": 2.99, "Zn24–O255": 2.9, "Zn34–O222": 2.89, "Zn38–O269": 3.1, "Zn56–O121": 2.62, "O101–Al144": 2.58, "O101–Al146": 2.81, "Al144–O255": 2.61, "Al146–O245": 3.06}}, {"eV_higher": 0.68, "net_spin_moment_mu_B": 0, "new_bonds_angstrom": {"Zn34–O143": 2.07, "Zn38–O77": 2.04, "O87–Al192": 2.04, "O101–B274": 1.51, "O104–Al146": 1.84, "O228–B274": 1.45, "O245–B274": 1.46, "O255–B274": 1.51}, "broken_bonds_angstrom": {"Ga3–O77": 2.7, "Ga9–O104": 2.95, "Zn24–O255": 2.82, "Zn34–O222": 2.88, "Zn38–O269": 2.67, "Zn56–O121": 2.49, "O101–Al144": 2.78, "O101–Al149": 2.81, "Al144–O255": 2.59, "Al146–O245": 2.88, "Al168–O228": 2.52}}, {"eV_higher": 0.87, "net_spin_moment_mu_B": 0, "new_bonds_angstrom": {"Ga4–O114": 2.16, "Zn28–O91": 2.03, "Zn38–O77": 2.16, "Zn61–O219": 2.05, "Zn62–O258": 2.22, "O87–Al192": 2.04, "O101–Al186": 2.01, "O104–Al146": 1.98, "O123–B274": 1.37, "O228–B274": 1.44, "O245–B274": 1.39}, "broken_bonds_angstrom": {"Ga3–O77": 2.42, "Ga9–O104": 3.0, "Zn28–O123": 3.6, "Zn28–O219": 2.94, "Zn38–O269": 2.93, "Zn53–O123": 3.32, "Zn61–O245": 3.6, "Zn64–O219": 2.82, "O101–Al149": 2.72}}, {"eV_higher": 0.93, "net_spin_moment_mu_B": 0, "new_bonds_angstrom": {"Zn34–O143": 2.16, "Zn38–O77": 2.07, "O87–Al192": 1.96, "O101–Al186": 1.83, "O104–Al146": 1.83, "O123–B274": 1.4, "Al179–O230": 1.96, "O245–B274": 1.37, "O255–B274": 1.38}, "broken_bonds_angstrom": {"Ga3–O77": 2.66, "Ga9–O104": 2.95, "Zn24–O255": 3.14, "Zn28–O123": 2.72, "Zn34–O222": 2.68, "Zn38–O269": 2.8, "Zn53–O123": 2.3, "Zn56–O121": 2.68, "Zn61–O123": 2.31, "O101–Al144": 2.81, "O101–Al149": 2.76, "Al144–O255": 3.0, "Al146–O245": 2.86, "Al181–O230": 3.08}}]}}, {"charge": "+2", "formation_energy_eV": {"HSE06": -4.09, "HISS": -5.3, "r²SCAN": -2.4}, "in_HSE06": {"net_spin_moment_mu_B": 1, "atoms": [{"atom": "B274", "bonds_angstrom": {"O70": 1.332, "O228": 1.357}, "bond_angles_degrees": [110.7], "iao_charge": 0.33}, {"atom": "Ga3", "bonds_angstrom": {"O102": 1.814, "O259": 1.827, "O88": 1.886, "O140": 1.897}, "bond_angles_degrees": [87.8, 94.4, 104.4, 114.3, 116.8, 133.1], "iao_charge": 0.96, "iao_charge_in_the_clean_stack": 0.97}, {"atom": "O77", "bonds_angstrom": {"Ga9": 1.853, "Ga4": 1.86, "Zn38": 2.15}, "bond_angles_degrees": [99.5, 110.8, 127.4], "iao_charge": -0.88, "iao_charge_in_the_clean_stack": -0.79}, {"atom": "Ga9", "bonds_angstrom": {"O247": 1.778, "O258": 1.828, "O77": 1.853, "O237": 1.914}, "bond_angles_degrees": [95.1, 100.6, 109.8, 111.6, 119.0, 121.0], "iao_charge": 1.06, "iao_charge_in_the_clean_stack": 1.06}, {"atom": "O104", "bonds_angstrom": {"Al186": 1.716, "Zn38": 1.849, "Zn24": 2.085}, "bond_angles_degrees": [94.9, 117.3, 141.9], "iao_charge": -1.12, "iao_charge_in_the_clean_stack": -1.06}, {"atom": "Zn34", "bonds_angstrom": {"O255": 1.94, "O203": 1.943, "O215": 2.071, "O143": 2.241}, "bond_angles_degrees": [93.2, 93.4, 98.8, 114.0, 117.4, 133.1], "iao_charge": 1.53, "iao_charge_in_the_clean_stack": 1.54}, {"atom": "O222", "bonds_angstrom": {"Al162": 1.777, "Al168": 1.87, "Al144": 1.94}, "bond_angles_degrees": [106.6, 119.3, 124.8], "iao_charge": -0.91, "iao_charge_in_the_clean_stack": -0.95}, {"atom": "Zn38", "bonds_angstrom": {"O104": 1.849, "O118": 1.927, "O102": 1.965, "O77": 2.15}, "bond_angles_degrees": [83.8, 85.1, 97.6, 106.7, 118.1, 143.6], "iao_charge": 1.52, "iao_charge_in_the_clean_stack": 1.51}], "new_bonds_angstrom": {"Ga4–O114": 2.19, "Zn34–O143": 2.24, "Zn38–O77": 2.15, "O70–B274": 1.33, "O142–Al166": 1.91, "O228–B274": 1.36}, "broken_bonds_angstrom": {"Ga3–O77": 2.55, "Ga9–O104": 2.82, "Zn34–O222": 2.41, "Zn38–O269": 3.26, "Zn63–O142": 3.26, "O70–Al194": 2.98}, "largest_move_of_a_host_atom_angstrom": {"within 5 Å": 0.94, "beyond": 0.42}, "hirshfeld_spins": {"B274": 0.52}, "hyperfine_couplings_MHz": [{"atom": "B274", "isotope": "B-11", "isotropic": 614.9, "principal_values": [581.2, 587.2, 676.2]}, {"atom": "O228", "isotope": "O-17", "isotropic": -57.4, "principal_values": [-77.8, -49.1, -45.2]}, {"atom": "O239", "isotope": "O-17", "isotropic": -49.9, "principal_values": [-70.6, -39.6, -39.4]}, {"atom": "O245", "isotope": "O-17", "isotropic": -41.4, "principal_values": [-61.0, -31.6, -31.6]}], "localised_orbitals": [{"eV": 0.97, "spin": "up", "filling": 1.0, "share_on_the_near_atoms": 0.91, "largest_shares": {"B274": 0.49, "O239": 0.09, "O245": 0.08}}, {"eV": 4.1, "spin": "down", "filling": 0.0, "share_on_the_near_atoms": 0.41, "largest_shares": {"B274": 0.2, "Zn61": 0.03, "O239": 0.03, "O245": 0.03}}], "included_correction_for_periodic_images_eV": 0.22, "near_atoms_angstrom": {"Zn61": [0.57, 0.3, 0.15], "O245": [-1.2, 0.0, 1.01], "O123": [0.72, -1.47, -0.88], "O122": [0.52, 1.22, -1.63], "O239": [2.23, 0.95, 1.18], "Zn28": [1.34, -0.35, -2.43], "Al163": [-1.4, 1.37, 2.11], "B274": [1.03, -0.86, 2.55], "O116": [-0.02, 2.45, 1.54], "Zn53": [-0.75, -2.47, -1.68], "O78": [-2.52, -1.86, -0.77], "In22": [-1.38, 1.99, -2.21], "Zn52": [2.19, -2.45, -0.13], "O96": [-3.21, 1.21, -0.79], "O91": [-1.96, 0.12, -2.94], "Ga8": [-3.2, -0.37, -1.71], "O255": [-1.43, -3.04, 1.46], "O70": [2.31, -1.23, 2.57], "O228": [0.27, -1.77, 3.2], "O118": [3.79, -1.59, 0.59], "Zn34": [-0.04, -4.29, 0.95], "O215": [1.92, -3.78, 1.4], "O143": [-0.47, -4.4, -1.24], "Al168": [1.77, -3.06, 3.06], "Al144": [-1.27, -3.17, 3.33], "O259": [2.42, -3.83, -1.54], "O222": [0.35, -4.24, 3.33], "O203": [-1.13, 5.15, 1.36], "Zn24": [-2.8, -4.89, 1.36], "Zn38": [4.99, -3.09, 0.83], "O104": [-4.42, -3.61, 1.62], "Ga3": [4.18, -3.93, -2.02], "O102": [5.34, -2.89, -1.09], "O237": [-3.58, -5.09, -0.72], "Ga4": [2.82, 5.46, 1.29], "O247": [-4.2, 4.66, 1.63], "O258": [5.41, 3.56, -0.73], "Al186": [-4.37, -3.65, 3.34], "O77": [4.29, -5.04, 0.27], "O88": [4.57, -3.13, -3.68], "Al162": [0.6, 5.3, 4.32], "Ga9": [-5.08, 5.08, 0.14], "O140": [4.34, 5.39, -2.88]}}, "change of HSE06's formation energy in a cell of twice the area, eV": 0.39, "higher_forms_without_the_electronic_search": {"r²SCAN": [{"eV_higher": 0.93, "net_spin_moment_mu_B": 1, "new_bonds_angstrom": {"Ga4–O114": 2.26, "Zn61–O81": 2.11, "Zn61–O219": 2.09, "Zn62–O258": 2.11, "O87–Al192": 2.09, "O123–B274": 1.29, "O245–B274": 1.36}, "broken_bonds_angstrom": {"Zn28–O123": 2.89, "Zn53–O123": 3.07, "Zn61–O245": 3.82, "Zn64–O219": 2.96, "O101–Al149": 2.58}}]}}, {"charge": "+1", "formation_energy_eV": {"HSE06": -2.53, "HISS": -3.06, "r²SCAN": -1.6}, "in_HSE06": {"net_spin_moment_mu_B": 0, "atoms": [{"atom": "B274", "bonds_angstrom": {"O123": 1.354, "O245": 1.358, "O122": 1.429}, "bond_angles_degrees": [112.5, 122.3, 124.8], "iao_charge": 0.53}, {"atom": "Ga3", "bonds_angstrom": {"O102": 1.828, "O259": 1.835, "O88": 1.884, "O140": 1.938}, "bond_angles_degrees": [86.6, 93.4, 106.3, 109.0, 117.4, 133.5], "iao_charge": 0.94, "iao_charge_in_the_clean_stack": 0.97}, {"atom": "O77", "bonds_angstrom": {"Ga9": 1.862, "Ga4": 1.868, "Zn38": 2.125}, "bond_angles_degrees": [103.2, 110.3, 125.6], "iao_charge": -0.87, "iao_charge_in_the_clean_stack": -0.79}, {"atom": "Ga9", "bonds_angstrom": {"O247": 1.789, "O258": 1.829, "O237": 1.854, "O77": 1.862}, "bond_angles_degrees": [96.2, 99.4, 108.1, 114.9, 118.9, 119.9], "iao_charge": 1.06, "iao_charge_in_the_clean_stack": 1.06}, {"atom": "O104", "bonds_angstrom": {"Al186": 1.842, "Al146": 1.895, "Zn38": 1.908, "Zn24": 2.189}, "bond_angles_degrees": [90.0, 92.9, 98.2, 111.5, 114.2, 141.5], "iao_charge": -1.06, "iao_charge_in_the_clean_stack": -1.06}, {"atom": "Zn23", "bonds_angstrom": {"O81": 1.955, "O138": 1.972, "O111": 1.991, "O74": 2.081}, "bond_angles_degrees": [93.7, 94.7, 97.7, 99.7, 112.8, 155.9], "iao_charge": 1.49, "iao_charge_in_the_clean_stack": 1.51}, {"atom": "O122", "bonds_angstrom": {"B274": 1.429, "Zn61": 2.108, "Zn28": 2.181, "In22": 2.231}, "bond_angles_degrees": [85.9, 95.1, 96.2, 98.4, 123.8, 145.5], "iao_charge": -0.88, "iao_charge_in_the_clean_stack": -1.24}, {"atom": "Zn24", "bonds_angstrom": {"O203": 1.911, "O247": 1.972, "O273": 2.095, "O255": 2.156, "O104": 2.189}, "iao_charge": 1.56, "iao_charge_in_the_clean_stack": 1.56}], "new_bonds_angstrom": {"Ga4–O114": 2.17, "Zn28–Zn53": 2.37, "Zn28–O91": 2.12, "Zn38–O77": 2.12, "Zn61–O81": 2.1, "Zn61–O219": 1.98, "Zn62–O258": 2.05, "O87–Al192": 2.04, "O101–Al186": 1.95, "O104–Al146": 1.9, "O122–B274": 1.43, "O123–B274": 1.35, "O245–B274": 1.36}, "broken_bonds_angstrom": {"Ga3–O77": 2.41, "Ga9–O104": 2.98, "Zn23–O122": 2.97, "Zn24–O237": 2.49, "Zn28–O123": 3.02, "Zn28–O219": 3.29, "Zn38–O269": 3.01, "Zn53–O119": 2.91, "Zn53–O123": 3.08, "Zn61–O245": 3.71, "Zn62–O81": 2.58, "Zn64–O219": 2.57, "O101–Al149": 2.75, "Al146–O245": 2.86}, "largest_move_of_a_host_atom_angstrom": {"within 5 Å": 1.98, "beyond": 0.77}, "localised_orbitals": [{"eV": 1.67, "spin": "both", "filling": 1.0, "share_on_the_near_atoms": 0.72, "largest_shares": {"Zn53": 0.28, "Zn28": 0.22, "O123": 0.06, "O143": 0.04}}], "included_correction_for_periodic_images_eV": 0.01, "near_atoms_angstrom": {"B274": [0.0, 0.0, 0.0], "O123": [1.09, -0.75, 0.27], "O245": [-1.08, 0.11, 0.82], "O122": [0.16, 0.8, -1.17], "Zn61": [2.22, 0.74, -0.75], "Zn28": [0.07, -0.88, -2.56], "Al163": [-1.19, 1.36, 2.04], "O116": [0.19, 2.45, 1.53], "Zn53": [-0.83, -2.63, -1.24], "Zn52": [2.18, -2.28, 0.1], "O239": [2.71, 1.14, 1.24], "In22": [-1.49, 1.97, -2.11], "O96": [-3.04, 1.13, -0.95], "O91": [-1.8, 0.03, -3.0], "O78": [-2.79, -2.03, -0.72], "Ga8": [-3.1, -0.5, -1.78], "O228": [0.07, -1.84, 3.18], "Al146": [-2.87, -2.08, 1.21], "O255": [-1.46, -3.19, 1.38], "O81": [2.66, 2.62, -1.57], "Zn23": [1.34, 2.82, -3.0], "O259": [2.26, -3.65, -1.35], "O111": [-0.47, 2.72, -3.83], "O203": [-1.07, 5.02, 1.41], "O138": [2.42, 2.09, -4.47], "O104": [-4.19, -3.38, 1.58], "Zn24": [-2.68, -4.96, 1.42], "Ga3": [4.02, -3.86, -1.82], "O74": [1.34, 4.9, -2.95], "Zn38": [5.06, -2.92, 0.96], "O102": [5.24, -2.76, -1.01], "O273": [-2.56, -4.4, 3.43], "Ga4": [2.89, -5.33, 1.42], "Al186": [-4.1, -3.35, 3.42], "O237": [-3.71, -5.06, -0.85], "O88": [4.3, -3.09, -3.52], "O258": [5.18, 3.68, -0.64], "O247": [-4.12, 4.7, 1.52], "O77": [4.34, -4.83, 0.36], "Ga9": [-5.1, 5.19, 0.11], "O140": [4.16, 5.42, -2.7]}}, "change of HSE06's formation energy in a cell of twice the area, eV": 0.17, "higher_forms_without_the_electronic_search": {"HSE06": [{"eV_higher": 0.09, "net_spin_moment_mu_B": 0, "new_bonds_angstrom": {"Ga4–O114": 2.11, "Zn23–Zn28": 2.66, "Zn28–O91": 2.24, "Zn38–O77": 2.12, "Zn53–O122": 1.86, "Zn61–O81": 2.14, "Zn61–O219": 2.02, "Zn62–O258": 2.07, "O87–Al192": 2.02, "O101–Al186": 1.95, "O104–Al146": 1.92, "O122–B274": 1.39, "O123–B274": 1.36, "O245–B274": 1.37}, "broken_bonds_angstrom": {"Ga3–O77": 2.5, "Ga9–O104": 2.97, "In22–O122": 3.59, "Zn23–O122": 4.31, "Zn24–O237": 2.49, "Zn28–O123": 3.29, "Zn28–O219": 2.95, "Zn38–O269": 2.99, "Zn53–O123": 3.8, "Zn61–O122": 3.14, "Zn61–O245": 3.71, "Zn64–O219": 2.63, "O101–Al149": 2.76, "Al146–O245": 2.58}}], "r²SCAN": [{"eV_higher": 0.1, "net_spin_moment_mu_B": 0, "new_bonds_angstrom": {"Ga4–O114": 2.12, "Zn23–Zn28": 2.61, "Zn28–O91": 2.22, "Zn38–O77": 2.18, "Zn53–O122": 1.86, "Zn61–O81": 2.18, "Zn61–O219": 2.03, "Zn62–O258": 2.06, "O87–Al192": 2.02, "O101–Al186": 1.98, "O104–Al146": 1.98, "O122–B274": 1.39, "O123–B274": 1.36, "O245–B274": 1.38}, "broken_bonds_angstrom": {"Ga3–O77": 2.37, "Ga9–O104": 2.97, "In22–O122": 3.68, "Zn23–O122": 4.31, "Zn24–O237": 2.46, "Zn28–O123": 3.29, "Zn28–O219": 2.93, "Zn38–O269": 2.92, "Zn53–O123": 3.85, "Zn61–O122": 3.09, "Zn61–O245": 3.76, "Zn64–O219": 2.51, "O101–Al149": 2.75, "Al146–O245": 2.39}}, {"eV_higher": 0.37, "net_spin_moment_mu_B": 0, "new_bonds_angstrom": {"Ga4–O114": 2.14, "Zn28–Zn53": 2.58, "Zn28–O91": 2.06, "Zn38–O77": 2.12, "Zn53–B274": 2.21, "Zn61–O81": 2.23, "Zn61–O219": 2.03, "Zn62–O258": 2.1, "O87–Al192": 2.03, "O101–Al186": 1.98, "O104–Al146": 1.9, "O123–B274": 1.33, "O245–B274": 1.35}, "broken_bonds_angstrom": {"Ga3–O77": 2.45, "Ga9–O104": 2.95, "Zn28–O123": 3.01, "Zn28–O219": 3.19, "Zn38–O269": 3.0, "Zn53–O119": 2.92, "Zn53–O123": 2.97, "Zn61–O245": 3.63, "Zn64–O219": 2.57, "O101–Al149": 2.76, "Al146–O245": 2.61}}, {"eV_higher": 0.63, "net_spin_moment_mu_B": 0, "new_bonds_angstrom": {"Ga4–O114": 2.21, "Zn28–Zn53": 2.49, "Zn28–O91": 2.08, "Zn53–B274": 2.25, "Zn61–O81": 2.19, "Zn61–O219": 2.05, "Zn62–O258": 2.12, "O87–Al192": 2.1, "O123–B274": 1.31, "O245–B274": 1.42}, "broken_bonds_angstrom": {"Zn28–O123": 2.96, "Zn28–O219": 3.07, "Zn53–O123": 3.09, "Zn61–O245": 3.75}}, {"eV_higher": 0.87, "net_spin_moment_mu_B": 0, "new_bonds_angstrom": {"Zn38–O77": 2.13, "Zn61–B274": 2.1, "O87–Al192": 2.07, "O101–Al186": 1.96, "O104–Al146": 2.0, "O228–B274": 1.42, "O245–B274": 1.4}, "broken_bonds_angstrom": {"Ga3–O77": 2.54, "Ga9–O104": 2.94, "Zn38–O269": 2.86, "Zn61–O245": 2.67, "O101–Al149": 2.75}}, {"eV_higher": 0.92, "net_spin_moment_mu_B": 0, "new_bonds_angstrom": {"Ga4–O114": 2.1, "Zn61–B274": 2.14, "O70–B274": 1.38, "O142–Al166": 1.97, "O228–B274": 1.42}, "broken_bonds_angstrom": {"Ga9–O104": 2.68, "Zn61–O239": 2.37, "O70–Al194": 2.74}}, {"eV_higher": 1.9, "net_spin_moment_mu_B": 0, "new_bonds_angstrom": {"Ga4–O114": 2.22, "Zn38–O77": 2.22, "Zn52–B274": 2.26, "O228–B274": 1.39, "O255–B274": 1.45}, "broken_bonds_angstrom": {"Ga9–O104": 2.8, "Zn24–O255": 2.76, "Zn38–O269": 3.22, "O101–Al146": 2.74}}]}}], "charges_tried_and_not_held": {"r²SCAN": {"0": "an electron lay in the stack's own empty states, wholly or in part"}}, "agreement_of_the_functionals": {"formation_energies_of_one_sign": "3 of 3"}, "run_times": ["r²SCAN relaxation in our DFT code, 28 runs (273 to 274 atoms): 41 to 1,293 s each on 16 vCPUs (AMD EPYC, AMD EPYC 9755, Intel Xeon, Intel Xeon 6975P-C).", "search of the defect's forms with the learned potential PET-MAD, 2 runs (274 atoms): 403 to 512 s each on 16 vCPUs (AMD EPYC, Intel Xeon).", "r²SCAN single point with a search for lower states in our DFT code, 3 runs (273 to 274 atoms): 154 to 157 s each on 16 vCPUs (AMD EPYC).", "r²SCAN rough single points on the proposed forms in our DFT code, 8 runs (274 atoms): 101 to 543 s each on 16 vCPUs (AMD EPYC, Intel Xeon).", "relaxations with a learned potential, and not DFT, 5 runs (274 atoms): 12 to 16 s each on one shared H100.", "r²SCAN relaxation in our DFT code, 7 runs (273 to 274 atoms): 12 to 22 s each on one H100.", "r²SCAN single point with a search for lower states in our DFT code, 3 runs (274 atoms): 13 to 15 s each on one H100.", "HSE06 relaxation in our DFT code (273 atoms): 400 s on 16 vCPUs (AMD EPYC).", "HSE06 single point with a search for lower states in our DFT code (273 atoms): 607 s on 32 vCPUs (AMD EPYC).", "HSE06 relaxation in our DFT code, 8 runs (274 to 547 atoms): 23 to 117 s each on one H100.", "HSE06 single point with a search for lower states in our DFT code, 5 runs (274 atoms): 40 to 56 s each on one H100.", "HISS single point with a search for lower states in our DFT code, 3 runs (274 atoms): 54 to 57 s each on one H100.", "HISS single point with a search for lower states in our DFT code (273 atoms): 625 s on 32 vCPUs (AMD EPYC).", "TASK single point with a search for lower states in our DFT code, 3 runs (274 atoms): 14 to 15 s each on one H100.", "TASK single point with a search for lower states in our DFT code (273 atoms): 135 s on 16 vCPUs (AMD EPYC).", "HSE06 relaxation in our DFT code (546 atoms): 30 s on one H200."]}